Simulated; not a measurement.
{"formula": "Cs2LiHgBr5", "space_group": "Cmc2_1", "property": "Bader charges", "method": {"name": "r²SCAN+rVV10, with Bader's analysis of the density", "program": "our DFT code", "known_error": "In our tests on over 100 crystals, our DFT code's and VASP's mean charges of an element differed by 0.01 e in the median, and by about 0.3 e at most, in perchlorates, where our DFT code's match a calculation with all the electrons."}, "notes": ["Sites are numbered by element in the order of the structure's list, and are given only where an element's atoms differ by 0.05 e or more.", "A Bader charge is not an oxidation state: in a salt it's usually smaller, and in an alloy it also counts how the atoms share the space.", "Our own script averages the atoms' charges, and gives any maximum of the density on a bond between two like atoms of a non-metal or metalloid to those atoms.", "The values leave out spin–orbit coupling.", "The remaining notes are on the crystal's structure and ground state.", "The gap of a halide in r²SCAN+rVV10 is typically 25 to 35% too narrow, by our tests."], "values": {"mean_charges_e": {"Cs": 0.84, "Li": 0.9, "Hg": 0.77, "Br": -0.67}, "charges_of_unlike_sites_e": {"Br1": -0.65, "Br2": -0.6, "Br3": -0.69, "Br4": -0.56, "Br5": -0.85}, "mean_basin_volumes_Å3": {"Cs": 38.1, "Li": 3.9, "Hg": 22.2, "Br": 41.4}}, "structure": {"cell": {"a": 4.538, "b": 20.16, "c": 13.984}, "sites": [["Cs", "4a", 0, 0.1129, 0], ["Cs", "4a", 0, 0.1305, 0.3911], ["Li", "4a", 0, 0.4239, 0.2543], ["Hg", "4a", 0, 0.21, 0.6763], ["Br", "4a", 0, 0.0764, 0.6633], ["Br", "4a", 0, 0.2865, 0.0457], ["Br", "4a", 0, 0.3066, 0.3221], ["Br", "4a", 0, 0.3392, 0.6946], ["Br", "4a", 0, 0.4983, 0.3916]], "relaxed_in": "r²SCAN+rVV10", "starting_structure": "a calculated one from the Alexandria database"}, "ground_state": {"method": "r²SCAN+rVV10", "program": "our DFT code", "energy_above_hull_meV_per_atom": 29, "magnetic_order": "none"}, "notes_on_the_results": {"notes": ["The basins leave out 3% of the cell, where the density is under 0.001 electrons per bohr³."]}, "run_times": {"this_property": ["Our DFT code, r²SCAN+rVV10 single point with Bader charges (18 atoms, 81 k-points): 20 s on 16 vCPUs (AMD EPYC)."]}}